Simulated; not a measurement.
{"material": "amorphous Zr₀.₆Ca₀.₄O₁.₆ on GaN", "family": "amorphous insulators on GaN and silicon carbide", "design": {"channel": "GaN", "host": "Zr", "guest": "Ca", "share": 0.4, "nitrogen": 0}, "what": "one periodic stack of amorphous Zr₀.₆Ca₀.₄O₁.₆ and GaN(0001), with two interfaces", "formula": "Ca17Ga120Zr25H18N120O76", "method": "Quenched from the melt with the learned potential PET-MAD, and partly relaxed in r²SCAN with the channel's inner planes held. The barriers use this stack's line-up, HSE06 edges for the channel, and dielectric-dependent PBE0 edges for the vibrating glass. The channel is two mirrored halves, whose backs are capped with hydrogen and face each other across a gap.", "check_against_measurements": {"summary": "Barriers for holes were compared with 18 photoemission values from three groups, mostly of simple oxides on GaN. A change of insulator within one group's values was 0.63 eV off, against 1.03 eV for predicting no change, but among the metal oxides alone it was hardly better than predicting no change. Barriers for electrons failed the same check (1.6 eV off, no better than no change), and oxynitrides, the interface's own dipole and the other properties are unchecked.", "properties": {"barrier for holes": {"bar": "missed, with an error in a change of 0.63 eV, where 0.5 was allowed and predicting no change gives 1.03", "least_change_taken_as_resolved": "0.65 eV"}}, "failed": {"barrier for electrons": "an error in a change of 1.63 eV, against a bar of 0.50 and 1.60 for predicting no change"}}, "known_limit": "Against 12 measured cases on GaN and SiC, ten of this method's conduction edges were within about 0.8 eV, as often high as low. MgO's was about 3 eV too low, and that of an oxide of Al and Ti 1.5 eV too high. So a change in the barrier for electrons between insulators was no better than predicting none.", "caveats": ["By our own rule, a cell is partly crystallised if its cations' strongest Bragg peak is over half a perfect crystal's. Glassy ones have 0.15 to 0.4 of it, and some lie between.", "The hybrid's gaps of these glasses can miss those of real films by about 2 eV either way. Silica's is 9.9 eV against a measured 8.9 (Afanas'ev and Stesmans, 2000), and MgO's barriers on GaN are 2.3 eV for holes and 0.1 for electrons, against a measured 1.2 and 2.8 (Supardan and colleagues, 2019)."], "against_photoemission": "This very pair wasn't compared. In the check's ZrO₂ on GaN, the insulator's conduction edge over the channel's valence edge is 0.32 eV below one group's measured value, and the barrier for holes is 0.75 eV above one group's measured value. This design may miss by another amount.", "quench_ps": 13.8, "partly_crystallised": false, "strongest_bragg_peak_of_the_cations": 0.234, "barriers_ev": {"electrons": 1.094, "holes": 1.546}, "r2scan_gap_at_one_k_point_ev": 2.198, "largest_force_left_ev_angstrom": 0.088, "structure_from_learned_potential": {"lattice_angstrom": [[9.567, 5.524, 0.0], [-9.567, 5.524, 0.0], [0.0, 0.0, 47.539]], "sites_fractional": [["Ga", 0.0003, 0.499, 0.5896], ["Ga", 0.1691, 0.8335, 0.5896], ["Ga", 0.9981, 0.9986, 0.5922], ["Ga", 0.1672, 0.331, 0.5911], ["Ga", 0.3314, 0.6645, 0.589], ["Ga", 0.3313, 0.1634, 0.5914], ["Ga", 0.5014, 0.4992, 0.5872], ["Ga", 0.6643, 0.8316, 0.5884], ["Ga", 0.501, 0.0012, 0.589], ["Ga", 0.6669, 0.3333, 0.5896], ["Ga", 0.8339, 0.6715, 0.5878], ["Ga", 0.8344, 0.1667, 0.5901], ["N", 0.1649, 0.6643, 0.5763], ["N", 0.3347, 0.0015, 0.5762], ["N", 0.1666, 0.1651, 0.5775], ["N", 0.3312, 0.4967, 0.5761], ["N", 0.497, 0.8331, 0.5761], ["N", 0.4986, 0.329, 0.5768], ["N", 0.6665, 0.6672, 0.5748], ["N", 0.8319, 0.9998, 0.5768], ["N", 0.669, 0.1683, 0.5764], ["N", 0.8338, 0.5002, 0.5766], ["N", 0.004, 0.8365, 0.5765], ["N", 0.0012, 0.333, 0.5769], ["Ga", 0.1663, 0.6664, 0.5354], ["Ga", 0.3335, 0.0007, 0.5355], ["Ga", 0.1667, 0.1663, 0.5364], ["Ga", 0.3322, 0.499, 0.5353], ["Ga", 0.4995, 0.8334, 0.5353], ["Ga", 0.4994, 0.3317, 0.5356], ["Ga", 0.6668, 0.667, 0.5345], ["Ga", 0.8339, 0.0003, 0.5358], ["Ga", 0.6673, 0.1669, 0.5355], ["Ga", 0.8335, 0.4998, 0.5355], ["Ga", 0.0012, 0.8348, 0.5357], ["Ga", 0.0004, 0.3332, 0.5358], ["N", 0.0, 0.5, 0.5221], ["N", 0.1667, 0.8333, 0.5221], ["N", 0.0, 0.0, 0.5221], ["N", 0.1667, 0.3333, 0.5221], ["N", 0.3333, 0.6667, 0.5221], ["N", 0.3333, 0.1667, 0.5221], ["N", 0.5, 0.5, 0.5221], ["N", 0.6667, 0.8333, 0.5221], ["N", 0.5, 0.0, 0.5221], ["N", 0.6667, 0.3333, 0.5221], ["N", 0.8333, 0.6667, 0.5221], ["N", 0.8333, 0.1667, 0.5221], ["Ga", 0.0, 0.5, 0.4809], ["Ga", 0.1667, 0.8333, 0.4809], ["Ga", 0.0, 0.0, 0.4809], ["Ga", 0.1667, 0.3333, 0.4809], ["Ga", 0.3333, 0.6667, 0.4809], ["Ga", 0.3333, 0.1667, 0.4809], ["Ga", 0.5, 0.5, 0.4809], ["Ga", 0.6667, 0.8333, 0.4809], ["Ga", 0.5, 0.0, 0.4809], ["Ga", 0.6667, 0.3333, 0.4809], ["Ga", 0.8333, 0.6667, 0.4809], ["Ga", 0.8333, 0.1667, 0.4809], ["N", 0.1667, 0.6667, 0.4675], ["N", 0.3333, 1.0, 0.4675], ["N", 0.1667, 0.1667, 0.4675], ["N", 0.3333, 0.5, 0.4675], ["N", 0.5, 0.8333, 0.4675], ["N", 0.5, 0.3333, 0.4675], ["N", 0.6667, 0.6667, 0.4675], ["N", 0.8333, 1.0, 0.4675], ["N", 0.6667, 0.1667, 0.4675], ["N", 0.8333, 0.5, 0.4675], ["N", 0.0, 0.8333, 0.4675], ["N", 1.0, 0.3333, 0.4675], ["Ga", 0.1667, 0.6667, 0.4263], ["Ga", 0.3333, 1.0, 0.4263], ["Ga", 0.1667, 0.1667, 0.4263], ["Ga", 0.3333, 0.5, 0.4263], ["Ga", 0.5, 0.8333, 0.4263], ["Ga", 0.5, 0.3333, 0.4263], ["Ga", 0.6667, 0.6667, 0.4263], ["Ga", 0.8333, 1.0, 0.4263], ["Ga", 0.6667, 0.1667, 0.4263], ["Ga", 0.8333, 0.5, 0.4263], ["Ga", 0.0, 0.8333, 0.4263], ["Ga", 1.0, 0.3333, 0.4263], ["N", 0.0, 0.5, 0.4128], ["N", 0.1667, 0.8333, 0.4128], ["N", 0.0, 0.0, 0.4128], ["N", 0.1667, 0.3333, 0.4128], ["N", 0.3333, 0.6667, 0.4128], ["N", 0.3333, 0.1667, 0.4128], ["N", 0.5, 0.5, 0.4128], ["N", 0.6667, 0.8333, 0.4128], ["N", 0.5, 0.0, 0.4128], ["N", 0.6667, 0.3333, 0.4128], ["N", 0.8333, 0.6667, 0.4128], ["N", 0.8333, 0.1667, 0.4128], ["Ga", 0.0, 0.5, 0.3717], ["Ga", 0.1667, 0.8333, 0.3717], ["Ga", 0.0, 0.0, 0.3717], ["Ga", 0.1667, 0.3333, 0.3717], ["Ga", 0.3333, 0.6667, 0.3717], ["Ga", 0.3333, 0.1667, 0.3717], ["Ga", 0.5, 0.5, 0.3717], ["Ga", 0.6667, 0.8333, 0.3717], ["Ga", 0.5, 0.0, 0.3717], ["Ga", 0.6667, 0.3333, 0.3717], ["Ga", 0.8333, 0.6667, 0.3717], ["Ga", 0.8333, 0.1667, 0.3717], ["N", 0.1667, 0.6667, 0.3582], ["N", 0.3333, 1.0, 0.3582], ["N", 0.1667, 0.1667, 0.3582], ["N", 0.3333, 0.5, 0.3582], ["N", 0.5, 0.8333, 0.3582], ["N", 0.5, 0.3333, 0.3582], ["N", 0.6667, 0.6667, 0.3582], ["N", 0.8333, 1.0, 0.3582], ["N", 0.6667, 0.1667, 0.3582], ["N", 0.8333, 0.5, 0.3582], ["N", 0.0, 0.8333, 0.3582], ["N", 1.0, 0.3333, 0.3582], ["H", 0.3333, 1.0, 0.3367], ["H", 0.1667, 0.1667, 0.3367], ["H", 0.3333, 0.5, 0.3367], ["H", 0.5, 0.8333, 0.3367], ["H", 0.6667, 0.6667, 0.3367], ["H", 0.6667, 0.1667, 0.3367], ["H", 0.8333, 0.5, 0.3367], ["H", 0.0, 0.8333, 0.3367], ["H", 1.0, 0.3333, 0.3367], ["Ga", 0.0094, 0.4986, 0.0], ["Ga", 0.1669, 0.8331, 0.9967], ["Ga", 0.9995, 0.9979, 0.0008], ["Ga", 0.17, 0.3294, 0.0009], ["Ga", 0.3317, 0.6661, 0.0027], ["Ga", 0.3308, 0.1625, 0.0018], ["Ga", 0.5047, 0.5089, 0.9982], ["Ga", 0.6686, 0.837, 0.0004], ["Ga", 0.4942, 0.9928, 0.0018], ["Ga", 0.6583, 0.3295, 0.9979], ["Ga", 0.8405, 0.6633, 0.9992], ["Ga", 0.8275, 0.1707, 0.9984], ["N", 0.1656, 0.6697, 0.0137], ["N", 0.3297, 0.9955, 0.014], ["N", 0.1652, 0.1636, 0.0146], ["N", 0.3344, 0.4992, 0.0138], ["N", 0.5011, 0.8301, 0.0149], ["N", 0.4975, 0.336, 0.0126], ["N", 0.6747, 0.6711, 0.0128], ["N", 0.834, 0.0052, 0.0126], ["N", 0.6601, 0.1651, 0.0131], ["N", 0.8339, 0.4913, 0.0119], ["N", 0.0019, 0.8321, 0.0132], ["N", 0.0011, 0.3294, 0.0133], ["Ga", 0.166, 0.6678, 0.0546], ["Ga", 0.332, 0.9985, 0.0547], ["Ga", 0.1664, 0.1663, 0.0551], ["Ga", 0.334, 0.4995, 0.0547], ["Ga", 0.5007, 0.8331, 0.0554], ["Ga", 0.5003, 0.3343, 0.054], ["Ga", 0.668, 0.6672, 0.054], ["Ga", 0.8336, 0.0012, 0.0541], ["Ga", 0.6662, 0.1671, 0.0542], ["Ga", 0.8332, 0.4984, 0.0537], ["Ga", 0.0008, 0.8329, 0.0541], ["Ga", 0.9999, 0.3325, 0.0543], ["N", 0.0, 0.5, 0.0681], ["N", 0.1667, 0.8333, 0.0681], ["N", 0.0, 0.0, 0.0681], ["N", 0.1667, 0.3333, 0.0681], ["N", 0.3333, 0.6667, 0.0681], ["N", 0.3333, 0.1667, 0.0681], ["N", 0.5, 0.5, 0.0681], ["N", 0.6667, 0.8333, 0.0681], ["N", 0.5, 0.0, 0.0681], ["N", 0.6667, 0.3333, 0.0681], ["N", 0.8333, 0.6667, 0.0681], ["N", 0.8333, 0.1667, 0.0681], ["Ga", 0.0, 0.5, 0.1093], ["Ga", 0.1667, 0.8333, 0.1093], ["Ga", 0.0, 0.0, 0.1093], ["Ga", 0.1667, 0.3333, 0.1093], ["Ga", 0.3333, 0.6667, 0.1093], ["Ga", 0.3333, 0.1667, 0.1093], ["Ga", 0.5, 0.5, 0.1093], ["Ga", 0.6667, 0.8333, 0.1093], ["Ga", 0.5, 0.0, 0.1093], ["Ga", 0.6667, 0.3333, 0.1093], ["Ga", 0.8333, 0.6667, 0.1093], ["Ga", 0.8333, 0.1667, 0.1093], ["N", 0.1667, 0.6667, 0.1227], ["N", 0.3333, 1.0, 0.1227], ["N", 0.1667, 0.1667, 0.1227], ["N", 0.3333, 0.5, 0.1227], ["N", 0.5, 0.8333, 0.1227], ["N", 0.5, 0.3333, 0.1227], ["N", 0.6667, 0.6667, 0.1227], ["N", 0.8333, 1.0, 0.1227], ["N", 0.6667, 0.1667, 0.1227], ["N", 0.8333, 0.5, 0.1227], ["N", 0.0, 0.8333, 0.1227], ["N", 1.0, 0.3333, 0.1227], ["Ga", 0.1667, 0.6667, 0.1639], ["Ga", 0.3333, 1.0, 0.1639], ["Ga", 0.1667, 0.1667, 0.1639], ["Ga", 0.3333, 0.5, 0.1639], ["Ga", 0.5, 0.8333, 0.1639], ["Ga", 0.5, 0.3333, 0.1639], ["Ga", 0.6667, 0.6667, 0.1639], ["Ga", 0.8333, 1.0, 0.1639], ["Ga", 0.6667, 0.1667, 0.1639], ["Ga", 0.8333, 0.5, 0.1639], ["Ga", 0.0, 0.8333, 0.1639], ["Ga", 1.0, 0.3333, 0.1639], ["N", 0.0, 0.5, 0.1774], ["N", 0.1667, 0.8333, 0.1774], ["N", 0.0, 0.0, 0.1774], ["N", 0.1667, 0.3333, 0.1774], ["N", 0.3333, 0.6667, 0.1774], ["N", 0.3333, 0.1667, 0.1774], ["N", 0.5, 0.5, 0.1774], ["N", 0.6667, 0.8333, 0.1774], ["N", 0.5, 0.0, 0.1774], ["N", 0.6667, 0.3333, 0.1774], ["N", 0.8333, 0.6667, 0.1774], ["N", 0.8333, 0.1667, 0.1774], ["Ga", 0.0, 0.5, 0.2185], ["Ga", 0.1667, 0.8333, 0.2185], ["Ga", 0.0, 0.0, 0.2185], ["Ga", 0.1667, 0.3333, 0.2185], ["Ga", 0.3333, 0.6667, 0.2185], ["Ga", 0.3333, 0.1667, 0.2185], ["Ga", 0.5, 0.5, 0.2185], ["Ga", 0.6667, 0.8333, 0.2185], ["Ga", 0.5, 0.0, 0.2185], ["Ga", 0.6667, 0.3333, 0.2185], ["Ga", 0.8333, 0.6667, 0.2185], ["Ga", 0.8333, 0.1667, 0.2185], ["N", 0.1667, 0.6667, 0.232], ["N", 0.3333, 1.0, 0.232], ["N", 0.1667, 0.1667, 0.232], ["N", 0.3333, 0.5, 0.232], ["N", 0.5, 0.8333, 0.232], ["N", 0.5, 0.3333, 0.232], ["N", 0.6667, 0.6667, 0.232], ["N", 0.8333, 1.0, 0.232], ["N", 0.6667, 0.1667, 0.232], ["N", 0.8333, 0.5, 0.232], ["N", 0.0, 0.8333, 0.232], ["N", 1.0, 0.3333, 0.232], ["H", 0.3333, 1.0, 0.2534], ["H", 0.1667, 0.1667, 0.2534], ["H", 0.3333, 0.5, 0.2534], ["H", 0.5, 0.8333, 0.2534], ["H", 0.6667, 0.6667, 0.2534], ["H", 0.6667, 0.1667, 0.2534], ["H", 0.8333, 0.5, 0.2534], ["H", 0.0, 0.8333, 0.2534], ["H", 1.0, 0.3333, 0.2534], ["O", 0.981, 0.9967, 0.6296], ["O", 0.2118, 0.8376, 0.6269], ["O", 0.8455, 0.3365, 0.7347], ["Ca", 0.5074, 0.3942, 0.7705], ["O", 0.9827, 0.0048, 0.9043], ["Zr", 0.8603, 0.9036, 0.8704], ["O", 0.2561, 0.874, 0.789], ["O", 0.983, 0.6453, 0.6788], ["Ca", 0.8052, 0.0506, 0.8105], ["O", 0.3829, 0.8469, 0.6778], ["O", 0.1835, 0.3252, 0.9613], ["O", 0.388, 0.6114, 0.9147], ["Ca", 0.1468, 0.2199, 0.8862], ["O", 0.3127, 0.1437, 0.9632], ["Ca", 0.8034, 0.9429, 0.6568], ["O", 0.0478, 0.065, 0.7868], ["Ca", 0.7921, 0.3714, 0.7816], ["O", 0.8926, 0.7502, 0.779], ["Zr", 0.5128, 0.588, 0.8845], ["O", 0.5281, 0.5961, 0.7916], ["Zr", 0.5256, 0.8651, 0.7063], ["O", 0.8869, 0.7869, 0.84], ["O", 0.7286, 0.8465, 0.788], ["O", 0.6995, 0.5046, 0.6806], ["O", 0.2498, 0.8906, 0.7302], ["O", 0.167, 0.8499, 0.9575], ["O", 0.2827, 0.0885, 0.8233], ["Zr", 0.6184, 0.5993, 0.7105], ["O", 0.8334, 0.6723, 0.626], ["O", 0.0799, 0.3491, 0.9102], ["O", 0.0459, 0.5576, 0.7783], ["O", 0.3287, 0.15, 0.6311], ["Zr", 0.8454, 0.4956, 0.7133], ["O", 0.8859, 0.0665, 0.7407], ["Zr", 0.2083, 0.733, 0.7592], ["Ca", 0.4423, 0.1102, 0.733], ["Ca", 0.447, 0.3378, 0.9396], ["O", 0.5019, 0.1564, 0.6772], ["O", 0.5116, 0.0869, 0.8445], ["O", 0.8386, 0.7347, 0.7159], ["Ca", 0.184, 0.6662, 0.6574], ["O", 0.0444, 0.4943, 0.9611], ["Zr", 0.7307, 0.6655, 0.8108], ["O", 0.5518, 0.1933, 0.7786], ["O", 0.3197, 0.1944, 0.7564], ["O", 0.6047, 0.7571, 0.683], ["Zr", 0.8461, 0.8608, 0.7519], ["Zr", 0.1643, 0.0048, 0.9389], ["O", 0.3211, 0.6662, 0.964], ["Ca", 0.4298, 0.2223, 0.8666], ["Zr", 0.4884, 0.6442, 0.6471], ["Zr", 0.0689, 0.8237, 0.7088], ["O", 0.4439, 0.5057, 0.7345], ["O", 0.8324, 0.3431, 0.6781], ["Ca", 0.7283, 0.7122, 0.942], ["Ca", 0.8538, 0.468, 0.944], ["O", 0.6975, 0.483, 0.8015], ["O", 0.639, 0.7794, 0.7365], ["Ca", 0.6104, 0.1296, 0.9386], ["Zr", 0.339, 0.9881, 0.6537], ["O", 0.131, 0.3484, 0.7426], ["Ca", 0.958, 0.1485, 0.9393], ["Zr", 0.2747, 0.4241, 0.7086], ["O", 0.5354, 0.9389, 0.909], ["Zr", 0.6677, 0.1715, 0.6544], ["Zr", 0.1987, 0.4841, 0.9397], ["Zr", 0.1057, 0.4183, 0.7806], ["O", 0.5175, 0.0308, 0.6278], ["O", 0.3937, 0.6529, 0.8555], ["Zr", 0.0109, 0.3324, 0.6549], ["O", 0.86, 0.6489, 0.9612], ["O", 0.6881, 0.0359, 0.6808], ["O", 0.1674, 0.4784, 0.6807], ["O", 0.0455, 0.9614, 0.7327], ["O", 0.1457, 0.3147, 0.6301], ["O", 0.4427, 0.4942, 0.6802], ["Ca", 0.4922, 0.3432, 0.657], ["O", 0.8108, 0.1916, 0.96], ["O", 0.1718, 0.9546, 0.6769], ["O", 0.2259, 0.2325, 0.704], ["O", 0.5067, 0.5015, 0.6256], ["O", 0.5195, 0.4213, 0.8955], ["O", 0.7324, 0.9514, 0.8528], ["O", 0.637, 0.3255, 0.9582], ["O", 0.9307, 0.2792, 0.7974], ["O", 0.0317, 0.6447, 0.7306], ["O", 0.8314, 0.1811, 0.6296], ["O", 0.5758, 0.5797, 0.8433], ["Zr", 0.1362, 0.1558, 0.7474], ["O", 0.3315, 0.6449, 0.6276], ["Ca", 0.0697, 0.8725, 0.808], ["Zr", 0.5161, 0.7605, 0.7738], ["O", 0.3046, 0.3441, 0.8493], ["O", 0.02, 0.0922, 0.8471], ["O", 0.4752, 0.957, 0.9638], ["O", 0.6118, 0.0402, 0.7294], ["O", 0.6994, 0.7448, 0.8952], ["Zr", 0.4432, 0.043, 0.8054], ["Ca", 0.1416, 0.1311, 0.6589], ["Ca", 0.5175, 0.8991, 0.8634], ["O", 0.308, 0.6252, 0.7896], ["O", 0.6394, 0.8078, 0.6265], ["O", 0.6773, 0.3428, 0.6296], ["O", 0.5228, 0.5392, 0.9602], ["O", 0.2841, 0.1335, 0.9052], ["O", 0.9617, 0.1758, 0.6821], ["Zr", 0.4859, 0.807, 0.941], ["O", 0.3857, 0.7492, 0.7393], ["O", 0.9944, 0.4945, 0.6299], ["Zr", 0.8386, 0.5342, 0.6487], ["O", 0.2448, 0.3625, 0.7971], ["Zr", 0.3859, 0.5312, 0.825], ["Zr", 0.8196, 0.1621, 0.7157], ["Zr", 0.1744, 0.1835, 0.8201], ["O", 0.5355, 0.9221, 0.7973], ["O", 0.6764, 0.4685, 0.735], ["O", 0.6639, 0.8527, 0.9607], ["O", 0.0079, 0.0018, 0.9617]]}, "structure_after_r2scan": {"lattice_angstrom": [[9.567, 5.524, 0.0], [-9.567, 5.524, 0.0], [0.0, 0.0, 47.539]], "sites_fractional": [["Ga", 0.9999, 0.4995, 0.59], ["Ga", 0.1691, 0.8339, 0.59], ["Ga", 0.9982, 0.999, 0.5925], ["Ga", 0.1664, 0.3313, 0.5915], ["Ga", 0.3316, 0.6651, 0.5893], ["Ga", 0.3309, 0.1642, 0.5917], ["Ga", 0.5013, 0.5002, 0.5876], ["Ga", 0.6646, 0.8325, 0.5881], ["Ga", 0.5008, 0.0018, 0.5895], ["Ga", 0.6667, 0.3345, 0.5899], ["Ga", 0.8341, 0.6725, 0.588], ["Ga", 0.8336, 0.167, 0.5906], ["N", 0.165, 0.6647, 0.5766], ["N", 0.3347, 0.0021, 0.5765], ["N", 0.1665, 0.1659, 0.5777], ["N", 0.331, 0.4973, 0.5764], ["N", 0.4969, 0.834, 0.5762], ["N", 0.4985, 0.3299, 0.5771], ["N", 0.6666, 0.6676, 0.5748], ["N", 0.8325, 0.001, 0.5769], ["N", 0.6687, 0.1691, 0.5767], ["N", 0.8337, 0.501, 0.5768], ["N", 0.0042, 0.8371, 0.5767], ["N", 0.0005, 0.3333, 0.5773], ["Ga", 0.1663, 0.6665, 0.5356], ["Ga", 0.3335, 0.0008, 0.5357], ["Ga", 0.1667, 0.1664, 0.5364], ["Ga", 0.3321, 0.4991, 0.5355], ["Ga", 0.4994, 0.8336, 0.5353], ["Ga", 0.4993, 0.3319, 0.5357], ["Ga", 0.6668, 0.667, 0.5346], ["Ga", 0.8341, 0.0007, 0.5359], ["Ga", 0.6673, 0.167, 0.5357], ["Ga", 0.8335, 0.5, 0.5356], ["Ga", 0.0013, 0.8349, 0.5358], ["Ga", 0.0004, 0.3332, 0.536], ["N", 0.0, 0.5, 0.5221], ["N", 0.1667, 0.8333, 0.5221], ["N", 0.0, 0.0, 0.5221], ["N", 0.1667, 0.3333, 0.5221], ["N", 0.3333, 0.6667, 0.5221], ["N", 0.3333, 0.1667, 0.5221], ["N", 0.5, 0.5, 0.5221], ["N", 0.6667, 0.8333, 0.5221], ["N", 0.5, 0.0, 0.5221], ["N", 0.6667, 0.3333, 0.5221], ["N", 0.8333, 0.6667, 0.5221], ["N", 0.8333, 0.1667, 0.5221], ["Ga", 0.0, 0.5, 0.4809], ["Ga", 0.1667, 0.8333, 0.4809], ["Ga", 0.0, 0.0, 0.4809], ["Ga", 0.1667, 0.3333, 0.4809], ["Ga", 0.3333, 0.6667, 0.4809], ["Ga", 0.3333, 0.1667, 0.4809], ["Ga", 0.5, 0.5, 0.4809], ["Ga", 0.6667, 0.8333, 0.4809], ["Ga", 0.5, 0.0, 0.4809], ["Ga", 0.6667, 0.3333, 0.4809], ["Ga", 0.8333, 0.6667, 0.4809], ["Ga", 0.8333, 0.1667, 0.4809], ["N", 0.1667, 0.6667, 0.4675], ["N", 0.3333, 1.0, 0.4675], ["N", 0.1667, 0.1667, 0.4675], ["N", 0.3333, 0.5, 0.4675], ["N", 0.5, 0.8333, 0.4675], ["N", 0.5, 0.3333, 0.4675], ["N", 0.6667, 0.6667, 0.4675], ["N", 0.8333, 1.0, 0.4675], ["N", 0.6667, 0.1667, 0.4675], ["N", 0.8333, 0.5, 0.4675], ["N", 0.0, 0.8333, 0.4675], ["N", 1.0, 0.3333, 0.4675], ["Ga", 0.1667, 0.6667, 0.4263], ["Ga", 0.3333, 1.0, 0.4263], ["Ga", 0.1667, 0.1667, 0.4263], ["Ga", 0.3333, 0.5, 0.4263], ["Ga", 0.5, 0.8333, 0.4263], ["Ga", 0.5, 0.3333, 0.4263], ["Ga", 0.6667, 0.6667, 0.4263], ["Ga", 0.8333, 1.0, 0.4263], ["Ga", 0.6667, 0.1667, 0.4263], ["Ga", 0.8333, 0.5, 0.4263], ["Ga", 0.0, 0.8333, 0.4263], ["Ga", 1.0, 0.3333, 0.4263], ["N", 0.0, 0.5, 0.4128], ["N", 0.1667, 0.8333, 0.4128], ["N", 0.0, 0.0, 0.4128], ["N", 0.1667, 0.3333, 0.4128], ["N", 0.3333, 0.6667, 0.4128], ["N", 0.3333, 0.1667, 0.4128], ["N", 0.5, 0.5, 0.4128], ["N", 0.6667, 0.8333, 0.4128], ["N", 0.5, 0.0, 0.4128], ["N", 0.6667, 0.3333, 0.4128], ["N", 0.8333, 0.6667, 0.4128], ["N", 0.8333, 0.1667, 0.4128], ["Ga", 0.0, 0.5, 0.3717], ["Ga", 0.1667, 0.8333, 0.3717], ["Ga", 0.0, 0.0, 0.3717], ["Ga", 0.1667, 0.3333, 0.3717], ["Ga", 0.3333, 0.6667, 0.3717], ["Ga", 0.3333, 0.1667, 0.3717], ["Ga", 0.5, 0.5, 0.3717], ["Ga", 0.6667, 0.8333, 0.3717], ["Ga", 0.5, 0.0, 0.3717], ["Ga", 0.6667, 0.3333, 0.3717], ["Ga", 0.8333, 0.6667, 0.3717], ["Ga", 0.8333, 0.1667, 0.3717], ["N", 0.1667, 0.6667, 0.3582], ["N", 0.3333, 1.0, 0.3582], ["N", 0.1667, 0.1667, 0.3582], ["N", 0.3333, 0.5, 0.3582], ["N", 0.5, 0.8333, 0.3582], ["N", 0.5, 0.3333, 0.3582], ["N", 0.6667, 0.6667, 0.3582], ["N", 0.8333, 1.0, 0.3582], ["N", 0.6667, 0.1667, 0.3582], ["N", 0.8333, 0.5, 0.3582], ["N", 0.0, 0.8333, 0.3582], ["N", 1.0, 0.3333, 0.3582], ["H", 0.3333, 1.0, 0.3367], ["H", 0.1667, 0.1667, 0.3367], ["H", 0.3333, 0.5, 0.3367], ["H", 0.5, 0.8333, 0.3367], ["H", 0.6667, 0.6667, 0.3367], ["H", 0.6667, 0.1667, 0.3367], ["H", 0.8333, 0.5, 0.3367], ["H", 0.0, 0.8333, 0.3367], ["H", 1.0, 0.3333, 0.3367], ["Ga", 0.0095, 0.4992, 0.9999], ["Ga", 0.1672, 0.8343, 0.9969], ["Ga", 0.0005, 0.9992, 0.0009], ["Ga", 0.1702, 0.3307, 0.0015], ["Ga", 0.3323, 0.6675, 0.0028], ["Ga", 0.3311, 0.1632, 0.0019], ["Ga", 0.5028, 0.5064, 0.9989], ["Ga", 0.6678, 0.8364, 0.0006], ["Ga", 0.4954, 0.9948, 0.0016], ["Ga", 0.6606, 0.3308, 0.9978], ["Ga", 0.8401, 0.6652, 0.9995], ["Ga", 0.8286, 0.1698, 0.9989], ["N", 0.1659, 0.6705, 0.0137], ["N", 0.3303, 0.9962, 0.014], ["N", 0.1661, 0.1647, 0.0148], ["N", 0.3343, 0.5004, 0.0141], ["N", 0.5013, 0.8317, 0.0149], ["N", 0.4988, 0.3354, 0.0128], ["N", 0.6734, 0.6706, 0.0129], ["N", 0.8341, 0.004, 0.0128], ["N", 0.6616, 0.1663, 0.0132], ["N", 0.8352, 0.4934, 0.0119], ["N", 0.0027, 0.8333, 0.0132], ["N", 0.0015, 0.3304, 0.0134], ["Ga", 0.1659, 0.668, 0.0546], ["Ga", 0.3321, 0.9986, 0.0546], ["Ga", 0.1664, 0.1664, 0.0552], ["Ga", 0.3339, 0.4998, 0.0548], ["Ga", 0.5006, 0.8333, 0.0553], ["Ga", 0.5005, 0.3341, 0.0541], ["Ga", 0.6679, 0.6673, 0.0541], ["Ga", 0.8336, 0.001, 0.0542], ["Ga", 0.6662, 0.1672, 0.0542], ["Ga", 0.8333, 0.4985, 0.0537], ["Ga", 0.0009, 0.8331, 0.0541], ["Ga", 1.0, 0.3328, 0.0544], ["N", 0.0, 0.5, 0.0681], ["N", 0.1667, 0.8333, 0.0681], ["N", 0.0, 0.0, 0.0681], ["N", 0.1667, 0.3333, 0.0681], ["N", 0.3333, 0.6667, 0.0681], ["N", 0.3333, 0.1667, 0.0681], ["N", 0.5, 0.5, 0.0681], ["N", 0.6667, 0.8333, 0.0681], ["N", 0.5, 0.0, 0.0681], ["N", 0.6667, 0.3333, 0.0681], ["N", 0.8333, 0.6667, 0.0681], ["N", 0.8333, 0.1667, 0.0681], ["Ga", 0.0, 0.5, 0.1093], ["Ga", 0.1667, 0.8333, 0.1093], ["Ga", 0.0, 0.0, 0.1093], ["Ga", 0.1667, 0.3333, 0.1093], ["Ga", 0.3333, 0.6667, 0.1093], ["Ga", 0.3333, 0.1667, 0.1093], ["Ga", 0.5, 0.5, 0.1093], ["Ga", 0.6667, 0.8333, 0.1093], ["Ga", 0.5, 0.0, 0.1093], ["Ga", 0.6667, 0.3333, 0.1093], ["Ga", 0.8333, 0.6667, 0.1093], ["Ga", 0.8333, 0.1667, 0.1093], ["N", 0.1667, 0.6667, 0.1227], ["N", 0.3333, 1.0, 0.1227], ["N", 0.1667, 0.1667, 0.1227], ["N", 0.3333, 0.5, 0.1227], ["N", 0.5, 0.8333, 0.1227], ["N", 0.5, 0.3333, 0.1227], ["N", 0.6667, 0.6667, 0.1227], ["N", 0.8333, 1.0, 0.1227], ["N", 0.6667, 0.1667, 0.1227], ["N", 0.8333, 0.5, 0.1227], ["N", 0.0, 0.8333, 0.1227], ["N", 1.0, 0.3333, 0.1227], ["Ga", 0.1667, 0.6667, 0.1639], ["Ga", 0.3333, 1.0, 0.1639], ["Ga", 0.1667, 0.1667, 0.1639], ["Ga", 0.3333, 0.5, 0.1639], ["Ga", 0.5, 0.8333, 0.1639], ["Ga", 0.5, 0.3333, 0.1639], ["Ga", 0.6667, 0.6667, 0.1639], ["Ga", 0.8333, 1.0, 0.1639], ["Ga", 0.6667, 0.1667, 0.1639], ["Ga", 0.8333, 0.5, 0.1639], ["Ga", 0.0, 0.8333, 0.1639], ["Ga", 1.0, 0.3333, 0.1639], ["N", 0.0, 0.5, 0.1774], ["N", 0.1667, 0.8333, 0.1774], ["N", 0.0, 0.0, 0.1774], ["N", 0.1667, 0.3333, 0.1774], ["N", 0.3333, 0.6667, 0.1774], ["N", 0.3333, 0.1667, 0.1774], ["N", 0.5, 0.5, 0.1774], ["N", 0.6667, 0.8333, 0.1774], ["N", 0.5, 0.0, 0.1774], ["N", 0.6667, 0.3333, 0.1774], ["N", 0.8333, 0.6667, 0.1774], ["N", 0.8333, 0.1667, 0.1774], ["Ga", 0.0, 0.5, 0.2185], ["Ga", 0.1667, 0.8333, 0.2185], ["Ga", 0.0, 0.0, 0.2185], ["Ga", 0.1667, 0.3333, 0.2185], ["Ga", 0.3333, 0.6667, 0.2185], ["Ga", 0.3333, 0.1667, 0.2185], ["Ga", 0.5, 0.5, 0.2185], ["Ga", 0.6667, 0.8333, 0.2185], ["Ga", 0.5, 0.0, 0.2185], ["Ga", 0.6667, 0.3333, 0.2185], ["Ga", 0.8333, 0.6667, 0.2185], ["Ga", 0.8333, 0.1667, 0.2185], ["N", 0.1667, 0.6667, 0.232], ["N", 0.3333, 1.0, 0.232], ["N", 0.1667, 0.1667, 0.232], ["N", 0.3333, 0.5, 0.232], ["N", 0.5, 0.8333, 0.232], ["N", 0.5, 0.3333, 0.232], ["N", 0.6667, 0.6667, 0.232], ["N", 0.8333, 1.0, 0.232], ["N", 0.6667, 0.1667, 0.232], ["N", 0.8333, 0.5, 0.232], ["N", 0.0, 0.8333, 0.232], ["N", 1.0, 0.3333, 0.232], ["H", 0.3333, 1.0, 0.2534], ["H", 0.1667, 0.1667, 0.2534], ["H", 0.3333, 0.5, 0.2534], ["H", 0.5, 0.8333, 0.2534], ["H", 0.6667, 0.6667, 0.2534], ["H", 0.6667, 0.1667, 0.2534], ["H", 0.8333, 0.5, 0.2534], ["H", 0.0, 0.8333, 0.2534], ["H", 1.0, 0.3333, 0.2534], ["O", 0.9826, 0.9998, 0.6299], ["O", 0.2085, 0.8389, 0.6275], ["O", 0.8465, 0.3435, 0.7355], ["Ca", 0.5083, 0.4005, 0.7703], ["O", 0.9877, 0.0117, 0.9039], ["Zr", 0.8623, 0.9092, 0.8707], ["O", 0.2556, 0.8774, 0.7905], ["O", 0.9829, 0.6486, 0.6793], ["Ca", 0.8244, 0.0608, 0.811], ["O", 0.3795, 0.8494, 0.6787], ["O", 0.1824, 0.3292, 0.9621], ["O", 0.3928, 0.6168, 0.9152], ["Ca", 0.1496, 0.2258, 0.8852], ["O", 0.3132, 0.1462, 0.9635], ["Ca", 0.8036, 0.9558, 0.6558], ["O", 0.0473, 0.071, 0.7865], ["Ca", 0.7919, 0.3772, 0.7819], ["O", 0.8953, 0.7598, 0.7794], ["Zr", 0.5136, 0.5939, 0.8838], ["O", 0.5296, 0.6034, 0.7915], ["Zr", 0.527, 0.8703, 0.7063], ["O", 0.886, 0.7902, 0.8406], ["O", 0.7299, 0.8543, 0.7884], ["O", 0.6994, 0.5094, 0.6807], ["O", 0.2469, 0.8983, 0.7319], ["O", 0.1674, 0.8522, 0.9577], ["O", 0.2861, 0.095, 0.8235], ["Zr", 0.6208, 0.6062, 0.7105], ["O", 0.8346, 0.6754, 0.6263], ["O", 0.0854, 0.3538, 0.9103], ["O", 0.0472, 0.5672, 0.7799], ["O", 0.3282, 0.1538, 0.6315], ["Zr", 0.8459, 0.5023, 0.7137], ["O", 0.8857, 0.0761, 0.7419], ["Zr", 0.2094, 0.7401, 0.7599], ["Ca", 0.4422, 0.1188, 0.7324], ["Ca", 0.4514, 0.3341, 0.9389], ["O", 0.4998, 0.1602, 0.6776], ["O", 0.5127, 0.0947, 0.8446], ["O", 0.8404, 0.734, 0.7173], ["Ca", 0.1837, 0.6681, 0.6577], ["O", 0.0443, 0.4964, 0.961], ["Zr", 0.7317, 0.6726, 0.8106], ["O", 0.5517, 0.2007, 0.7789], ["O", 0.3162, 0.1997, 0.7576], ["O", 0.6091, 0.7655, 0.6829], ["Zr", 0.8477, 0.8689, 0.752], ["Zr", 0.1659, 0.0081, 0.9389], ["O", 0.3229, 0.67, 0.9642], ["Ca", 0.4326, 0.2303, 0.8664], ["Zr", 0.4926, 0.6514, 0.647], ["Zr", 0.0685, 0.8271, 0.7093], ["O", 0.4468, 0.5142, 0.7346], ["O", 0.8308, 0.3454, 0.6785], ["Ca", 0.7117, 0.6987, 0.9416], ["Ca", 0.8597, 0.481, 0.9431], ["O", 0.6992, 0.4903, 0.8017], ["O", 0.6421, 0.7872, 0.7365], ["Ca", 0.6221, 0.1349, 0.9378], ["Zr", 0.337, 0.9906, 0.6538], ["O", 0.1346, 0.3577, 0.7426], ["Ca", 0.9652, 0.1544, 0.9391], ["Zr", 0.277, 0.4332, 0.7086], ["O", 0.5383, 0.9441, 0.9085], ["Zr", 0.6651, 0.1757, 0.6547], ["Zr", 0.2021, 0.4878, 0.94], ["Zr", 0.1062, 0.4272, 0.7806], ["O", 0.5162, 0.0327, 0.6283], ["O", 0.3945, 0.6597, 0.8557], ["Zr", 0.0088, 0.334, 0.6552], ["O", 0.8557, 0.6532, 0.9613], ["O", 0.6858, 0.0418, 0.6815], ["O", 0.1623, 0.4798, 0.6813], ["O", 0.0426, 0.9691, 0.7314], ["O", 0.1439, 0.3169, 0.6305], ["O", 0.4445, 0.5029, 0.6803], ["Ca", 0.4911, 0.348, 0.6573], ["O", 0.8132, 0.1851, 0.9607], ["O", 0.1744, 0.9606, 0.6778], ["O", 0.2299, 0.2414, 0.7043], ["O", 0.5084, 0.5064, 0.626], ["O", 0.524, 0.4301, 0.8957], ["O", 0.7403, 0.9658, 0.8536], ["O", 0.6454, 0.3286, 0.9581], ["O", 0.9349, 0.2896, 0.7985], ["O", 0.0332, 0.6485, 0.7313], ["O", 0.8285, 0.1796, 0.6303], ["O", 0.5767, 0.5881, 0.8429], ["Zr", 0.1351, 0.163, 0.7465], ["O", 0.3332, 0.6491, 0.6281], ["Ca", 0.0708, 0.8786, 0.8089], ["Zr", 0.5176, 0.7684, 0.774], ["O", 0.3075, 0.3506, 0.8491], ["O", 0.0249, 0.0962, 0.8462], ["O", 0.4812, 0.9654, 0.9635], ["O", 0.6108, 0.0445, 0.7302], ["O", 0.7004, 0.7503, 0.895], ["Zr", 0.4441, 0.0491, 0.8055], ["Ca", 0.1414, 0.134, 0.6595], ["Ca", 0.5222, 0.9082, 0.8624], ["O", 0.3098, 0.6331, 0.7902], ["O", 0.642, 0.8135, 0.6263], ["O", 0.6762, 0.346, 0.6301], ["O", 0.5149, 0.5281, 0.961], ["O", 0.2878, 0.1407, 0.9054], ["O", 0.9601, 0.178, 0.6827], ["Zr", 0.4853, 0.8127, 0.9406], ["O", 0.3863, 0.7551, 0.7395], ["O", 0.9931, 0.4957, 0.6303], ["Zr", 0.8388, 0.5379, 0.649], ["O", 0.2445, 0.3721, 0.7975], ["Zr", 0.3864, 0.5404, 0.8245], ["Zr", 0.8184, 0.1687, 0.7162], ["Zr", 0.1798, 0.1912, 0.819], ["O", 0.5326, 0.9243, 0.7985], ["O", 0.6739, 0.4703, 0.735], ["O", 0.6564, 0.8442, 0.961], ["O", 0.0137, 0.0086, 0.9621]]}, "definitions": "The barrier for holes is the channel's valence edge less the insulator's, and that for electrons is the insulator's conduction edge less the channel's. By our own rule, the glass's valence edge passes over one filled level for every 20 anions, which in oxides usually puts it 0.2 to 0.7 eV under the highest, and with nitrogen can put it further. Its conduction edge passes over up to as many empty levels that are spread over fewer than ten atoms.", "run_times": ["r²SCAN and HSE06 on the channel's crystal (4 atoms): 11 s on 16 vCPUs (Intel Xeon).", "melt, quench and vibrations of the glass with PET-MAD, 6 runs (104 atoms): 931 to 984 s each on 4 vCPUs (Intel Xeon).", "r²SCAN relaxation of the glass in the DFT code, 6 runs (104 atoms): 106 to 472 s each on 16 vCPUs (AMD EPYC, Intel Xeon).", "levels of the glass in the DFT code, once with HSE06 and twice with dielectric-dependent PBE0, 6 runs (104 atoms): 231 to 384 s each on 16 vCPUs (AMD EPYC).", "melt and quench of the insulator on the channel with PET-MAD, 10 runs (286 atoms): 710 to 1,575 s each on 16 vCPUs (AMD EPYC, Intel Xeon).", "r²SCAN relaxation of the stack in the DFT code, 10 runs (376 atoms): 304 to 622 s each on 16 vCPUs (AMD EPYC, Intel Xeon)."]}